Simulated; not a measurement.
{"formula": "RuSi0.5Hf0.5", "space_group": "Pm-3m", "property": "random alloy", "of": {"alloy": "RuSi1-xHfx", "x": 0.5}, "method": {"name": "r²SCAN on a special quasirandom cell of 60 atoms, at 0 K and without the entropy of mixing; the gap is HSE06's without spin–orbit coupling, from that cell's highest filled level to its lowest empty one", "program": "The DFT code, and icet 4.0 for the arrangement"}, "notes": ["The gap is that of one small arrangement, whose outermost levels may lie on a few atoms, so it can differ in a larger cell.", "Neither end member was found to have moments, and the cell was calculated without spin.", "The distances are means over each shared site's 8 nearest atoms.", "The formation energy is relative to hcp Ru, hcp Hf and diamond Si."], "structure": {"cell": {"a": 3.079}, "sites": [["Ru", "1a", 0, 0, 0], [{"Si": 0.5, "Hf": 0.5}, "1b", 0.5, 0.5, 0.5]], "relaxed_in": "r²SCAN", "starting_structure": "one between the relaxed RuSi and HfRu, both begun in the structure of RuSi, which is a calculated one from the Materials Project"}, "values": {"band_gap_eV": 0.38, "mixing_energy_meV_per_atom": 7.7, "interaction_parameter_eV_per_shared_site": 0.061, "formation_energy_eV_per_atom": -0.749, "density_g_per_cm3": 11.63, "volume_Å3_per_atom": 14.59, "volume_above_vegards_law_percent": 0.7, "mean_nearest_neighbour_distances_Å": {"Ru–Si": 2.63, "Ru–Hf": 2.71}}, "ground_state": {"method": "r²SCAN", "program": "dft", "energy_above_hull_meV_per_atom": 95}, "notes_on_the_results": {"notes": ["Among measured and predicted phases the hull is of Ru2HfSi (Fm-3m), and lies 87 meV per atom below the end members in this structure, from which the mixing energy is taken.", "The mixing energy takes the end members on the cell's own k-points, and would be 7.7 meV per atom with them on their usual meshes. In our tests on small cells of metals, the k-points left errors of up to 4 meV per atom in the mixing energy.", "The structure is the supercell's average, in RuSi's symmetry, and the atoms lie up to 0.25 Å from its sites. A learned potential took the relaxation's first steps, and DFT finished it.", "The crystal lies 95 meV per atom above another structure of this formula, one from the Materials Project in space group Fm-3m. That structure has a formation energy of −0.844 eV per atom and 14.5 Å³ per atom, and is listed with 4 atoms in its primitive cell. On its own mesh of k-points, that structure's gap is 0.3 eV in r²SCAN (a full calculation, which looks between those k-points, may find it up to 1 eV narrower, or closed)."], "on_the_method": {"known_error": "In our tests on 13 compounds of Ru, Rh or Os without moments, to which it gave under 2.3 eV, HSE06's gap was always wider than the measured one, by 0.35 eV on average."}}, "run_times": {"this_property": ["r²SCAN single point, 11 runs (2 atoms): from 3 s (500 k-points, spin-polarised) to 49 s (3,600 k-points) on 4 vCPUs (AMD EPYC), summing to 1.9 min.", "r²SCAN single point (60 atoms, 120 k-points): 3.4 min on 16 vCPUs (AMD EPYC).", "r²SCAN relaxation, 7 runs (2 atoms): from 4 s (11×11×11 k-mesh, 2 steps) to 10 s (6,912 k-points, 4 steps) on 4 vCPUs (AMD EPYC), summing to 46 s.", "r²SCAN relaxation (60 atoms, 48 k-points, 5 steps): 4.2 min on 16 vCPUs (AMD EPYC).", "r²SCAN single point with band energies, 2 runs (2 atoms): 4 s (1,372 k-points, bands at 231 k-points) and 5 s (2,048 k-points, bands at 288 k-points) on 4 vCPUs (AMD EPYC).", "r²SCAN single point with band energies, 2 runs (60 atoms, 60 k-points): 4.9 min (bands at 59 k-points) and 11 min (bands at 190 k-points) on 16 vCPUs (AMD EPYC).", "The learned potential PET-MAD, first guess at the structure, which DFT may not use (2 atoms): 14 s on 4 vCPUs (AMD EPYC).", "The learned potential PET-MAD, relaxations of the shaken end members, with the choice of their supercell (60 atoms): 22 s on 4 vCPUs (Intel Xeon).", "icet and the learned potential PET-MAD, search for a special quasirandom structure, and its relaxation to start DFT from (60 atoms): 32 s on 4 vCPUs (AMD EPYC).", "HSE06 single point with band energies, 2 runs (60 atoms, 8 k-points): 3.5 min (bands at 3 k-points) and 6.5 min (bands at 7 k-points) on 32 vCPUs (AMD EPYC).", "Together these used 12 vCPU-hours.", "Its runs, timed or not, include those on its pure end members."]}}